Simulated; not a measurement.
{"formula": "Sc3InC", "space_group": "Pm-3m", "property": "vacancy", "of": {"defect": "C vacancy", "charge": 0}, "method": {"name": "r²SCAN supercell, relaxed in a fixed cell", "program": "dft", "known_error": "In 25 pure metals the vacancy's energy was 0.3 eV from the measured one on average and up to 1.1 eV off; no alloy or metallic compound was checked, and of magnetic compounds only two oxides, whose O vacancies were 0.3 and 0.9 eV too high."}, "notes": ["It is in a supercell of 50 atoms that repeats every 10.2 Å.", "In the compound the chemical potential of C is at most its element's, and wherever it is lower, the vacancy costs less by as much."], "caution": "Some of these results are doubtful; see the notes after them.", "values": {"formation_energy_with_its_atom_put_in_its_element_eV": 2.33, "the_same_with_no_atom_moved_eV": 2.59, "element_as": "graphite (space group P6_3/mmc)", "change_of_net_moment_muB": 0.0}, "structure": {"cell": {"a": 4.543}, "sites": [["Sc", "3c", 0, 0.5, 0.5], ["In", "1a", 0, 0, 0], ["C", "1b", 0.5, 0.5, 0.5]], "relaxed_in": "r²SCAN", "starting_structure": "a calculated one from the Materials Project"}, "ground_state": {"method": "r²SCAN", "program": "dft", "energy_above_hull_meV_per_atom": 0, "magnetic_order": "none"}, "notes_on_the_results": {"notes": ["Relaxing moves the nearest atoms: 6 Sc by 0.07 Å outwards.", "The defect shifts the Fermi level of so small a cell, so the energy can lie 0.5 eV above a lone defect's.", "A learned potential (PET-OMat) gave DFT its first guess, and found no other low minimum by pushing the atoms around this vacancy."]}, "run_times": {"this_property": ["The learned potential PET-OMat, relaxations of a supercell with a vacancy (49 atoms, 1 defect position): 26 s on 16 vCPUs (AMD EPYC).", "r²SCAN relaxation in a fixed cell, 2 runs (18 k-points, 4 steps): 26 s (50 atoms) and 38 s (49 atoms) on 16 vCPUs (AMD EPYC).", "r²SCAN single point, 4 runs (49 atoms): from 26 s (18 k-points) to 2.1 min (180 k-points) on 16 vCPUs (AMD EPYC), summing to 4.1 min.", "r²SCAN single point, 2 runs (5 atoms): 10 s (180 k-points) and 47 s (1,800 k-points) on 4 vCPUs (AMD EPYC).", "Together these used 94 vCPU-minutes.", "Its runs, timed or not, include those on the perfect crystal, but not any shared ones behind its element's energy."]}}